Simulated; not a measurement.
{"material": "Fm-3m TiN(100) on I4/mmm MoSi₂(001)", "family": "joints between two conductors", "design": {"substrate": "MoSi2", "film": "TiN", "fit": 1}, "method": "One abrupt interface between two stoichiometric slabs in vacuum, at 0 K, with the film strained to the substrate. Indices are on the axes of each space group's standard setting. Each crystal was relaxed beforehand in r²SCAN+rVV10 in VASP. The learned potential PET-MAD ranked its faces and endings, and with D3 chose the arrangement, and but for magnetic metals and some other magnets set the film's thinning and inner displacements and each slab's far face, which DFT holds as they are. r²SCAN+rVV10 in our DFT code (PAW, 480 eV, dipole correction) relaxed up to 6 Å on each side of the interface, and the same atoms of each slab alone, for up to three pairs of endings. The values are those of the pair with the highest work of separation less the cost of its two cuts, which is the potential's less what the bare slabs gain in DFT.", "check_against_measurements": {"summary": "The works were compared with published values for 30 pairs. The 6 pairs of solid elements, whose values rest on estimated surface energies, were 0.27 J/m² off (root mean square), but the 24 of a metal on a carbide, nitride or boride, mostly measured as liquid drops and then raised by 28% (the median by which the solid metals' calculated surface energies exceed their liquids' measured surface tensions), were 1.3 J/m² too high on average, and their differences hardly beat predicting none (1.15 against 1.26 J/m²). The work functions of 41 faces, nearly all of elements, were 0.31 eV off, and 0.11 eV too low on average. Works between other compounds, and the distance, are unchecked. About a fifth of the library was added after this comparison: most of its magnets, ordered alloys and semimetals, every crystal of over 24 atoms, and those with Pr, Nd or a noble gas.", "properties": {"work of separation": {"bar": "missed, with an error in a change of 1.18 J/m², against a bar of 0.45 and 1.44 for predicting no change", "least_change_taken_as_resolved": "1.45 J/m²"}, "contact potential": {"bar": "missed, with an error in a change of 0.41 eV, against a bar of 0.30 and 0.82 for predicting no change", "least_change_taken_as_resolved": "0.45 eV"}}}, "warnings": ["Nothing tests whether the two crystals would react, or whether this interface could be grown. Other faces, endings or oxygen contents can give very different values."], "substrate": {"formula": "MoSi2", "space_group": "I4/mmm", "lattice_lengths_A": [3.198, 3.198, 7.817], "face": "(001)", "cells_in_the_ending": 1, "outer_planes_before_relaxing": "Si, Mo at 1.3 Å, Si at 2.6 Å", "bare_work_function_eV": 4.61}, "film": {"formula": "TiN", "space_group": "Fm-3m", "lattice_lengths_A": [4.233, 4.233, 4.233], "face": "(100)", "cells_in_the_ending": 1, "outer_planes_before_relaxing": "TiN, TiN at 2.1 Å", "note": "The lattice lengths are the unstrained crystal's, and the bare levels the strained film's.", "bare_work_function_eV": 2.83}, "fit": "9 cells of TiN(100) on 8 of MoSi₂(001), with [01-1] along [110], in 81.8 Å² and 180 atoms; the film is strained by +0.7% and +0.7% in the plane and −0.1% along its normal", "values": {"work_of_separation_J_per_m2": 1.52, "shortest_distance_across_A": 1.85, "contact_potential_eV": -1.78}, "standard_errors": {}, "definitions": {"work_of_separation_J_per_m2": "The energy to part the interface into two relaxed slabs, with the film still strained.", "shortest_distance_across_A": "The shortest distance between an atom of the substrate and one of the film.", "contact_potential_eV": "The film's work function less the substrate's, on the bare faces that join."}, "search": ["the learned potential PET-MAD, with D3's dispersion, relaxed 32 placings, and has a work of separation of 1.51 J/m² for this one", "MoSi₂ ends, before relaxing and in one cell of its face, in Si, Mo at 1.3 Å, Si at 2.6 Å", "TiN ends, before relaxing and in one cell of its face, in TiN, TiN at 2.1 Å"], "other_endings": [], "bonding": "shortest distance across 1.85 Å (N–Si, the film's atom first); contacts within 1.17 times their covalent radii and 0.7 Å of both atoms' shortest: N–Si 1.2 per nm² at 1.85 Å, Ti–Si 11.0 per nm² at 2.54–2.87 Å", "structure": {"cell_A": [[6.396, 6.396, 0.0], [-6.396, 6.396, 0.0], [0.0, 0.0, 38.4]], "symbols": "Si Mo Si Si Mo Si Si Mo Si Si Mo Si Si Mo Si Si Mo Si Si Mo Si Si Mo Si Si Mo Si Si Mo Si Si Mo Si Si Mo Si Si Mo Si Si Mo Si Si Mo Si Si Mo Si Si Mo Si Si Mo Si Si Mo Si Si Mo Si Si Mo Si Si Mo Si Si Mo Si Si Mo Si Ti N Ti N Ti N Ti N Ti N Ti N Ti N Ti N Ti N Ti N Ti N Ti N Ti N Ti N Ti N Ti N Ti N Ti N Ti N Ti N Ti N Ti N Ti N Ti N Ti N Ti N Ti N Ti N Ti N Ti N Ti N Ti N Ti N Ti N Ti N Ti N Ti N Ti N Ti N Ti N Ti N Ti N Ti N Ti N Ti N Ti N Ti N Ti N Ti N Ti N Ti N Ti N Ti N Ti N", "substrate_atoms": 72, "positions_from_the_learned_potential_A": [[-1.6, 4.79, 7.64], [3.2, 9.59, 8.88], [-1.6, 4.8, 10.14], [-0.0, 6.4, 11.44], [-1.6, 4.8, 12.71], [-3.2, 3.2, 14.0], [-1.6, 4.8, 15.29], [-3.18, 3.22, 16.56], [-1.6, 4.8, 17.79], [-1.6, 7.99, 7.64], [-3.2, 6.39, 8.88], [-1.6, 7.99, 10.14], [-0.0, 9.59, 11.44], [-1.6, 7.99, 12.71], [-3.2, 6.4, 14.0], [-1.62, 7.99, 15.3], [-3.22, 6.42, 16.55], [-1.52, 8.0, 17.81], [-4.79, 7.99, 7.64], [-0.0, 12.79, 8.88], [-4.8, 7.99, 10.14], [3.2, 3.2, 11.44], [1.6, 1.6, 12.71], [0.0, 0.01, 14.0], [1.6, 1.6, 15.31], [0.02, 0.02, 16.55], [-4.79, 7.99, 17.95], [1.6, 4.79, 7.64], [-0.0, 3.2, 8.88], [1.6, 4.8, 10.14], [3.2, 6.4, 11.44], [1.6, 4.8, 12.71], [0.0, 3.2, 14.0], [1.6, 4.78, 15.3], [0.02, 3.18, 16.55], [1.6, 4.88, 17.8], [1.6, 7.99, 7.64], [-0.0, 6.39, 8.88], [1.6, 7.99, 10.14], [3.2, 9.59, 11.44], [1.6, 7.99, 12.71], [-0.0, 6.4, 14.0], [1.6, 7.99, 15.31], [-0.02, 6.38, 16.56], [1.6, 8.0, 17.81], [1.6, 11.19, 7.64], [-0.0, 9.59, 8.88], [1.6, 11.19, 10.14], [-3.2, 6.4, 11.44], [1.6, 11.19, 12.71], [-0.0, 9.6, 14.0], [-4.8, 4.82, 15.3], [-0.02, 9.61, 16.56], [1.6, 11.12, 17.8], [-1.6, 11.19, 7.64], [-3.2, 9.59, 8.88], [-1.6, 11.19, 10.14], [6.4, 6.4, 11.44], [4.8, 4.8, 12.71], [3.19, 3.2, 14.0], [4.8, 4.8, 15.29], [3.18, 3.18, 16.55], [-1.59, 11.19, 17.79], [4.8, 7.99, 7.64], [3.2, 6.39, 8.88], [4.8, 7.99, 10.14], [-0.0, 3.2, 11.44], [-1.6, 1.6, 12.71], [3.2, 6.4, 14.0], [-1.58, 1.6, 15.3], [3.21, 6.38, 16.56], [4.72, 7.99, 17.81], [1.62, 5.86, 30.58], [-0.51, 5.86, 30.76], [-0.52, 5.86, 28.59], [1.62, 5.86, 28.61], [1.61, 5.86, 26.51], [-0.52, 5.86, 26.49], [-0.52, 5.85, 24.38], [1.61, 5.85, 24.41], [1.61, 5.82, 22.3], [-0.52, 5.85, 22.25], [-0.53, 5.84, 20.16], [1.61, 5.89, 20.25], [3.75, 7.99, 30.58], [1.62, 7.99, 30.76], [1.61, 7.99, 28.59], [3.75, 7.99, 28.61], [3.75, 7.99, 26.51], [1.62, 7.99, 26.49], [1.61, 7.99, 24.4], [3.75, 7.99, 24.41], [3.78, 7.99, 22.3], [1.61, 7.99, 22.36], [1.61, 7.99, 20.35], [3.71, 7.99, 20.25], [-0.52, 3.72, 30.58], [-2.65, 3.73, 30.76], [-2.65, 3.72, 28.59], [-0.52, 3.72, 28.61], [-0.52, 3.73, 26.51], [-2.65, 3.73, 26.49], [-2.65, 3.73, 24.38], [-0.52, 3.72, 24.41], [-0.52, 3.72, 22.28], [-2.65, 3.73, 22.25], [-2.64, 3.74, 20.15], [-0.5, 3.7, 20.25], [-2.65, 10.12, 30.58], [1.62, 3.73, 30.76], [1.61, 3.72, 28.59], [-2.65, 10.12, 28.61], [-2.65, 10.12, 26.51], [1.62, 3.73, 26.49], [1.61, 3.72, 24.38], [-2.65, 10.12, 24.41], [-2.65, 10.12, 22.28], [1.61, 3.72, 22.25], [1.62, 3.75, 20.13], [-2.67, 10.1, 20.25], [-0.52, 12.25, 30.58], [3.75, 5.86, 30.76], [3.75, 5.86, 28.59], [-0.52, 12.25, 28.61], [-0.52, 12.25, 26.51], [3.75, 5.86, 26.49], [3.75, 5.85, 24.38], [-0.52, 12.25, 24.41], [-0.52, 12.26, 22.28], [3.75, 5.85, 22.25], [3.76, 5.85, 20.15], [-0.5, 12.27, 20.25], [-4.78, 7.99, 30.58], [-0.51, 1.59, 30.76], [-0.52, 1.59, 28.59], [-4.78, 7.99, 28.61], [-4.78, 7.99, 26.51], [-0.52, 1.59, 26.49], [-0.52, 1.59, 24.38], [-4.78, 7.99, 24.38], [-4.79, 7.99, 22.26], [-0.51, 1.59, 22.25], [-0.55, 1.6, 20.13], [-4.78, 7.99, 19.91], [-0.52, 7.99, 30.58], [-2.65, 7.99, 30.76], [-2.65, 7.99, 28.59], [-0.52, 7.99, 28.61], [-0.52, 7.99, 26.51], [-2.65, 7.99, 26.49], [-2.65, 7.99, 24.37], [-0.52, 7.99, 24.41], [-0.55, 7.99, 22.3], [-2.66, 7.99, 22.25], [-2.62, 7.98, 20.14], [-0.48, 7.99, 20.25], [1.62, 10.12, 30.58], [-0.51, 10.12, 30.76], [-0.52, 10.12, 28.59], [1.62, 10.12, 28.61], [1.61, 10.12, 26.51], [-0.52, 10.12, 26.49], [-0.52, 10.12, 24.38], [1.61, 10.12, 24.41], [1.61, 10.15, 22.3], [-0.52, 10.12, 22.25], [-0.53, 10.13, 20.15], [1.61, 10.09, 20.25], [-2.65, 5.86, 30.58], [-4.78, 5.86, 30.76], [-4.78, 5.86, 28.59], [-2.65, 5.86, 28.61], [-2.65, 5.86, 26.51], [-4.78, 5.86, 26.49], [-4.78, 5.86, 24.38], [-2.65, 5.86, 24.41], [-2.66, 5.86, 22.28], [-4.78, 5.86, 22.25], [-4.79, 5.83, 20.14], [-2.67, 5.88, 20.25]], "relaxed_positions_A": [[-1.6, 4.79, 7.64], [3.2, 9.59, 8.88], [-1.6, 4.8, 10.14], [-0.0, 6.4, 11.44], [-1.6, 4.8, 12.71], [-3.2, 3.2, 14.01], [-1.6, 4.8, 15.31], [-3.17, 3.22, 16.65], [-1.6, 4.79, 17.81], [-1.6, 7.99, 7.64], [-3.2, 6.39, 8.88], [-1.6, 7.99, 10.14], [-0.0, 9.59, 11.44], [-1.6, 7.99, 12.71], [-3.2, 6.4, 14.0], [-1.62, 7.99, 15.32], [-3.22, 6.41, 16.55], [-1.6, 8.0, 17.82], [-4.79, 7.99, 7.64], [-0.0, 12.79, 8.88], [-4.8, 7.99, 10.14], [3.2, 3.2, 11.44], [1.6, 1.6, 12.71], [0.0, 0.0, 14.0], [1.6, 1.6, 15.29], [0.02, 0.02, 16.55], [-4.79, 7.99, 17.94], [1.6, 4.79, 7.64], [-0.0, 3.2, 8.88], [1.6, 4.8, 10.14], [3.2, 6.4, 11.44], [1.6, 4.8, 12.71], [0.0, 3.2, 14.0], [1.6, 4.77, 15.32], [0.02, 3.18, 16.55], [1.6, 4.79, 17.82], [1.6, 7.99, 7.64], [-0.0, 6.39, 8.88], [1.6, 7.99, 10.14], [3.2, 9.59, 11.44], [1.6, 7.99, 12.71], [0.0, 6.4, 14.01], [1.6, 7.99, 15.35], [-0.03, 6.37, 16.65], [1.6, 8.0, 17.83], [1.6, 11.19, 7.64], [-0.0, 9.59, 8.88], [1.6, 11.19, 10.14], [-3.2, 6.4, 11.44], [1.6, 11.19, 12.71], [0.0, 9.59, 14.01], [-4.8, 4.82, 15.32], [-0.03, 9.62, 16.65], [1.6, 11.2, 17.82], [-1.6, 11.19, 7.64], [-3.2, 9.59, 8.88], [-1.6, 11.19, 10.14], [6.4, 6.4, 11.44], [4.8, 4.8, 12.71], [3.2, 3.2, 14.0], [4.8, 4.8, 15.31], [3.18, 3.18, 16.55], [-1.6, 11.19, 17.81], [4.8, 7.99, 7.64], [3.2, 6.39, 8.88], [4.8, 7.99, 10.14], [-0.0, 3.2, 11.44], [-1.6, 1.6, 12.71], [3.2, 6.4, 14.01], [-1.58, 1.6, 15.32], [3.23, 6.37, 16.64], [4.8, 7.99, 17.82], [1.61, 5.85, 30.64], [-0.52, 5.86, 30.82], [-0.52, 5.85, 28.65], [1.61, 5.85, 28.67], [1.61, 5.86, 26.58], [-0.52, 5.86, 26.55], [-0.51, 5.86, 24.47], [1.61, 5.86, 24.48], [1.61, 5.8, 22.38], [-0.52, 5.86, 22.32], [-0.53, 5.84, 20.26], [1.61, 5.89, 20.33], [3.75, 7.98, 30.64], [1.61, 7.99, 30.82], [1.61, 7.99, 28.65], [3.75, 7.99, 28.67], [3.74, 7.99, 26.58], [1.61, 7.99, 26.55], [1.61, 7.99, 24.46], [3.74, 7.99, 24.48], [3.8, 7.99, 22.38], [1.61, 7.99, 22.41], [1.61, 7.99, 20.37], [3.71, 7.99, 20.33], [-0.52, 3.72, 30.64], [-2.65, 3.72, 30.82], [-2.65, 3.72, 28.65], [-0.52, 3.72, 28.67], [-0.52, 3.72, 26.58], [-2.65, 3.72, 26.55], [-2.66, 3.72, 24.47], [-0.52, 3.73, 24.47], [-0.52, 3.72, 22.36], [-2.65, 3.72, 22.32], [-2.64, 3.74, 20.26], [-0.49, 3.7, 20.29], [-2.65, 10.12, 30.64], [1.61, 3.72, 30.82], [1.61, 3.72, 28.65], [-2.65, 10.12, 28.67], [-2.65, 10.12, 26.58], [1.61, 3.72, 26.55], [1.61, 3.73, 24.46], [-2.65, 10.12, 24.47], [-2.65, 10.12, 22.36], [1.61, 3.71, 22.33], [1.61, 3.79, 20.26], [-2.68, 10.09, 20.29], [-0.52, 12.25, 30.64], [3.75, 5.86, 30.82], [3.74, 5.85, 28.65], [-0.52, 12.25, 28.67], [-0.52, 12.25, 26.58], [3.75, 5.86, 26.55], [3.74, 5.86, 24.47], [-0.52, 12.25, 24.47], [-0.52, 12.25, 22.36], [3.74, 5.86, 22.33], [3.76, 5.84, 20.26], [-0.49, 12.28, 20.29], [-4.78, 7.98, 30.64], [-0.52, 1.59, 30.82], [-0.52, 1.59, 28.65], [-4.78, 7.99, 28.67], [-4.78, 7.99, 26.58], [-0.52, 1.59, 26.55], [-0.53, 1.59, 24.46], [-4.78, 7.99, 24.46], [-4.78, 7.99, 22.42], [-0.51, 1.59, 22.33], [-0.59, 1.59, 20.25], [-4.79, 7.99, 19.78], [-0.52, 7.98, 30.64], [-2.65, 7.99, 30.82], [-2.65, 7.99, 28.65], [-0.52, 7.99, 28.67], [-0.52, 7.99, 26.58], [-2.65, 7.99, 26.55], [-2.64, 7.99, 24.46], [-0.51, 7.99, 24.48], [-0.58, 7.99, 22.38], [-2.66, 7.99, 22.33], [-2.58, 7.99, 20.26], [-0.49, 7.99, 20.33], [1.61, 10.12, 30.64], [-0.52, 10.12, 30.82], [-0.52, 10.12, 28.65], [1.61, 10.12, 28.67], [1.61, 10.12, 26.58], [-0.52, 10.12, 26.55], [-0.51, 10.12, 24.47], [1.61, 10.12, 24.48], [1.61, 10.18, 22.38], [-0.52, 10.12, 22.32], [-0.53, 10.13, 20.26], [1.61, 10.09, 20.33], [-2.65, 5.85, 30.64], [-4.78, 5.86, 30.82], [-4.78, 5.85, 28.65], [-2.65, 5.85, 28.67], [-2.65, 5.86, 26.58], [-4.78, 5.86, 26.55], [-4.78, 5.85, 24.46], [-2.65, 5.85, 24.47], [-2.65, 5.86, 22.36], [-4.78, 5.87, 22.33], [-4.78, 5.79, 20.26], [-2.68, 5.88, 20.29]], "largest_force_eV_per_A": 0.059}, "run_times": ["structure search with the learned potential PET-MAD and D3 (180 atoms): 156 s on 16 vCPUs (Intel Xeon).", "r²SCAN+rVV10 relaxation of a slab in our DFT code, 3 runs (72 to 180 atoms): 74 to 433 s each on 16 vCPUs (AMD EPYC, Intel Xeon).", "r²SCAN+rVV10 single point of a slab in our DFT code, 3 runs (72 to 180 atoms): 43 to 310 s each on 16 vCPUs (AMD EPYC, Intel Xeon)."]}